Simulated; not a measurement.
{"formula": "NiPO4", "space_group": "P2_1/c", "property": "Bader charges", "method": {"name": "r²SCAN+U (U = 2.4 eV on Ni), with Bader's analysis of the density", "program": "our DFT code", "known_error": "In our tests on over 100 crystals, our DFT code's and VASP's mean charges of an element differed by 0.01 e in the median, and by about 0.3 e at most, in perchlorates, where our DFT code's match a calculation with all the electrons."}, "notes": ["A Bader charge is not an oxidation state: in a salt it's usually smaller, and in an alloy it also counts how the atoms share the space.", "Our own script averages the atoms' charges, and gives any maximum of the density on a bond between two like atoms of a non-metal or metalloid to those atoms.", "The remaining notes are on the crystal's structure and ground state.", "In our tests on oxides, the gap in r²SCAN with a U missed measured ones by 0.5 eV on average, and was about as often too wide as too narrow.", "r²SCAN+U can choose the wrong magnetic order, or give one to a crystal that really has none."], "caution": "The crystal's structure or ground state is in some doubt; see the notes after the results.", "structure": {"cell": {"a": 4.985, "b": 9.984, "c": 8.689, "beta": 122.1}, "sites": [["Ni", "4e", 0.1673, 0.1722, 0.4654], ["P", "4e", 0.1275, 0.6012, 0.8031], ["O", "4e", 0.1275, 0.6506, 0.9706], ["O", "4e", 0.092, 0.0523, 0.2866], ["O", "4e", 0.1451, 0.1592, 0.8761], ["O", "4e", 0.4438, 0.645, 0.8266]], "relaxed_in": "r²SCAN+U (U = 2.4 eV on Ni)", "starting_structure": "a calculated one from the Alexandria database"}, "values": {"mean_charges_e": {"Ni": 1.67, "P": 3.88, "O": -1.39}, "mean_basin_volumes_Å3": {"Ni": 9.6, "P": 2.8, "O": 17.4}}, "ground_state": {"method": "r²SCAN+U", "program": "our DFT code", "energy_above_hull_meV_per_atom": 207, "magnetic_order": "antiferromagnetic"}, "notes_on_the_results": {"notes": ["The basins leave out 10% of the cell, where the density is under 0.001 electrons per bohr³.", "The remaining notes are on the crystal's structure and ground state.", "Another structure of this formula, one from the Materials Project in space group P2_1/m, lies 83 meV per atom below the crystal."]}, "run_times": {"this_property": ["Our DFT code, r²SCAN+U single point with Bader charges (24 atoms, 108 k-points, spin-polarised): 1.9 min on 16 vCPUs (Intel Xeon)."]}}